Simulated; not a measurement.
{"formula": "RbZnTiCl6", "space_group": "C2", "property": "relaxed structure and formation energy", "method": {"name": "r²SCAN+U+rVV10 (U = 1.4 eV on Ti)", "program": "dft", "known_error": "On oxides and halides with a U in our tests, it missed measured formation enthalpies by 0.03 eV per atom and volumes by 2% on average. Its competing phases and elements may have used any of our builds. Put on one zero, their energies agreed within 0.13 meV per atom in nine of ten, but about one magnetic run in fifty ended in another state."}, "notes": ["A learned potential took the relaxation's first steps, and DFT finished it. No distortion of lower symmetry was looked for, except any that an order of spins or orbitals brings, so the crystal may be unstable against one.", "The hull is built from a list of measured and predicted phases of these elements, in the same method. Most of those were relaxed by a learned potential and then loosely by DFT, which in a few left the potential's cell as it was.", "The energies of the metals with a U, and of O₂, F₂ and Cl₂, each have a shift that is fitted to measured formation enthalpies.", "A label such as Cl1 counts that element's sites, in the structure's order.", "The crystal's structure is within 0.1 Å of space group P312.", "The formation energy is relative to bcc Rb, hcp Zn, Ti's fitted energy and Cl₂'s fitted energy.", "Our list of phases has no other structure of this formula, so none was compared.", "Its gap is called direct or indirect in the zone of the magnetic cell, which is twice as large as the crystal's primitive cell and folds its bands.", "In our tests on five chlorides and bromides, the gap in r²SCAN with a U was up to 1.5 eV too narrow.", "r²SCAN+U+rVV10 can choose the wrong magnetic order, or give one to a crystal that really has none.", "A U can give moments to a compound with one d electron that really has none, as it does the metal SrVO₃, and VO₂, whose ions really pair.", "With a U, an order of the d orbitals can distort a crystal far more than it really does."], "caution": "Some of these results are doubtful; see the notes after them.", "structure": {"cell": {"a": 6.366, "b": 10.992, "c": 7.207, "beta": 90.32}, "sites": [["Rb", "2a", 0, 0, 0], ["Zn", "2b", 0, 0.3294, 0.5], ["Ti", "2b", 0, 0.6665, 0.5], ["Cl", "4c", 0.1295, 0.4999, 0.6919], ["Cl", "4c", 0.1829, 0.8135, 0.6927], ["Cl", "4c", 0.1879, 0.186, 0.696]], "relaxed_in": "r²SCAN+U+rVV10 (U = 1.4 eV on Ti)", "before_relaxation": {"source": "a calculated one from the Alexandria database", "space_group": "P312", "cell": {"a": 6.484, "c": 7.32}, "sites": [["Rb", "1a", 0, 0, 0], ["Zn", "1d", "1/3", "2/3", 0.5], ["Ti", "1f", "2/3", "1/3", 0.5], ["Cl", "6l", 0.3829, 0.0068, 0.3084]]}}, "values": {"formation_energy_eV_per_atom": -1.798, "energy_above_hull_meV_per_atom": 32, "band_gap_eV": 1.86, "gap_is_direct": true, "least_direct_gap_eV": 1.86, "density_g_per_cm3": 2.71, "volume_Å3_per_atom": 28.01, "magnetic_order": "antiferromagnetic", "kind_of_order_is_decided_in_this_method": false, "net_moment_μB_per_formula_unit": 0.0, "dimensions_of_bonding": 3, "is_polar": false, "nearest_neighbours_Å": {"Ti–Cl": 2.42, "Zn–Cl": 2.43, "Rb–Cl": 3.23}, "neighbours": {"Rb": "6 Cl (4 at 3.23 and 2 at 3.24 Å) [RbCl₆ octahedron, angles 78 to 102°]", "Zn": "6 Cl (2 at 2.43, 2 at 2.46 and 2 at 2.47 Å) [ZnCl₆ octahedron, angles 81 to 99°]", "Ti": "6 Cl (2 at 2.42, 2 at 2.44 and 2 at 2.45 Å) [TiCl₆ octahedron, angles 82 to 97°]", "Cl1": "1 Ti at 2.44 Å, 1 Zn at 2.47 Å (Ti–Cl–Zn 98°) and 1 Rb at 3.23 Å", "Cl2": "1 Ti at 2.42 Å, 1 Zn at 2.46 Å (Ti–Cl–Zn 97°) and 1 Rb at 3.24 Å", "Cl3": "1 Zn at 2.43 Å, 1 Ti at 2.45 Å (Zn–Cl–Ti 97°) and 1 Rb at 3.23 Å"}, "shortest_distances_of_other_pairs_Å": {"Zn–Ti": 3.65}, "lowest_mixture_of_other_formulas": [{"formula": "Rb3Ti2Cl9", "space_group": "Cmc2_1", "share_of_atoms": 0.389, "formation_energy_eV_per_atom": -2.116, "structure_is_by_analogy": true}, {"formula": "ZnCl2", "space_group": "P4_2/nmc", "share_of_atoms": 0.333, "formation_energy_eV_per_atom": -1.349, "structure_is_from": "the Materials Project"}, {"formula": "RbTi2Cl7", "space_group": "P2_1/m", "share_of_atoms": 0.278, "formation_energy_eV_per_atom": -2.006, "structure_is_by_analogy": true}], "energy_above_that_mixture_meV_per_atom": 32}, "notes_on_the_results": {"notes": ["The lowest orders that were compared lie within 1 meV per magnetic atom of each other, so in this method the crystal would order only below about 10 K, if at all, unless other pairs of spins couple more strongly.", "The crystal's relaxation began in space group P312 with 9 atoms in the primitive cell, and didn't keep that symmetry.", "Through its 6 Cl, Zn shares edges with 3 Ti. Through its 6 Cl, Ti shares edges with 3 Zn. That count leaves out Rb.", "The magnetic order is undecided, since the lowest states are too close to rank with confidence.", "The gap depends on the order: in r²SCAN+U+rVV10 and on the same k-points, another state, with a net moment of 1.0 μB per formula unit, has a gap that is 0.14 eV narrower.", "Occupations of the d shells' natural orbitals, out of 1 for each spin, with U = 1.4 eV on Ti: Ti, majority 0.99, 0.26, 0.24, 0.10 × 2 and minority 0.23, 0.22, 0.09 × 2, 0.06.", "The electrons with a U may settle in several states, and this is the lowest that a search found in this cell. The orbitals with a U have less symmetry than the starting structure, and the atoms were free to follow."]}, "run_times": {"relaxation_and_ground_state": ["The learned potential PET-MAD, first guess at the structure, which DFT may not use (9 atoms): 18 s on 4 vCPUs (AMD EPYC).", "r²SCAN+U+rVV10 single point, 9 runs (9 atoms): from 16 s (45 k-points, light settings) to 36 s (36 k-points, spin-polarised) on 4 vCPUs (Intel Xeon), summing to 4.0 min.", "r²SCAN+U+rVV10 single point, 7 runs (18 atoms, spin-polarised, light settings): from 9 s to 15 s (both of those: 24 k-points) on 16 vCPUs (Intel Xeon), summing to 84 s.", "r²SCAN+U+rVV10 search for the lowest filling of the orbitals, 3 runs (spin-polarised, light settings): from 56 s (18 atoms, 8 k-points) to 2.5 min (9 atoms, 12 k-points) on 4 vCPUs, summing to 4.7 min.", "r²SCAN+U+rVV10 relaxation, 5 runs (spin-polarised): from 15 s (9 atoms, 45 k-points, 4 steps) to 41 s (18 atoms, 72 k-points, 2 steps) on 16 vCPUs (Intel Xeon), summing to 1.8 min.", "r²SCAN+U+rVV10 single point with band energies, 2 runs (18 atoms, 72 k-points, spin-polarised): 48 s (bands at 22 k-points) and 83 s (bands at 91 k-points) on 16 vCPUs (Intel Xeon).", "Together these used 2.0 vCPU-hours."]}}